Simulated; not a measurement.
{"formula": "HgBeTe2", "space_group": "I-42d", "property": "point defect", "of": {"defect": "La on Hg's site"}, "method": {"name": "r²SCAN+rVV10 supercell at one k-point, searched from several starting structures in PBEsol, corrected for its size, and set against HSE06's band edges", "program": "VASP 6.6.1, with our DFT code for the band edges and the permittivity, and pydefect 0.10.1 for the correction", "known_error": "Twenty donors' levels were 0.15 eV from measured ones on average, but the seven deeper than 0.1 eV were 0.4 off and the worst 1.4; formation energies were 0.5 eV off for Schottky and Frenkel pairs, nearly all in halides, and a like calculation of neutral oxygen vacancies was 0.8 eV off."}, "notes": ["Charges from +1 to −1 were calculated, in a supercell of 48 atoms whose images lie 11.3 Å apart. There, at one mean-value k-point, away from Γ, VASP relaxed 14 defect structures with PBEsol, and then, with r²SCAN+rVV10, the best at each charge that the defect held. A relaxation stops, often at its first step in the second functional, once it is predicted to gain under 4 meV more in the first or 8 meV in the second, and that gain is counted. One that runs out of steps may have up to 50 meV left. The size correction (after Kumagai and Oba) uses a static permittivity of 14.5 to 15.0 by axis.", "Where La has a partly filled d or f shell, its levels are less sure, since r²SCAN misplaces such a shell.", "The remaining notes are on the crystal's structure and ground state.", "The gap in r²SCAN+rVV10 is typically 20 to 30% too narrow, by our tests.", "With spin–orbit coupling a gap in r²SCAN+rVV10 is usually too narrow, so it needn't be nearer the real one than the gap without."], "caution": "Some of these results are doubtful; see the notes after them.", "values": {"host_band_gap_eV": 1.91, "stable_charges": [1, -1], "further_charges_may_be_stable": true, "transition_levels": [{"charges": "+1/-1", "above_valence_band_eV": 1.27, "below_conduction_band_eV": 0.63}], "formation_energy_with_fermi_level_at_valence_band_top_eV": {"+1": 1.28, "-1": 3.83}, "formation_energy_with_fermi_level_in_mid_gap_eV": 2.23, "growth_for_these_energies": {"favours_the_defect": "most", "chemical_potentials_from_elements_at_0_K_eV": {"La": -4.28, "Hg": 0.0}, "in_equilibrium_with": ["the phases into which the crystal would decompose, in its place", "elemental Hg", "solid HgTe from the Materials Project", "solid LaTe₂ from the Materials Project"]}}, "structure": {"cell": {"a": 6.127, "c": 11.804}, "sites": [["Hg", "4a", 0, 0, 0], ["Be", "4b", 0, 0, 0.5], ["Te", "8d", 0.3021, 0.25, 0.125]], "relaxed_in": "r²SCAN+rVV10", "starting_structure": "a calculated one from the Alexandria database"}, "ground_state": {"method": "r²SCAN+rVV10", "program": "our DFT code", "energy_above_hull_meV_per_atom": 13, "magnetic_order": "none"}, "notes_on_the_results": {"notes": ["Aligned by the mean electrostatic potential, HSE06's valence-band top lies 0.24 eV below r²SCAN+rVV10's, and its conduction-band bottom 0.22 eV above r²SCAN+rVV10's, whose gap is 1.44 eV with the supercell's settings. These values leave out spin–orbit coupling, which narrows the ground state's gap by 0.27 eV. Unless it is said below, a deep level stays put while those edges move, so its depth changes by that edge's shift.", "The level (+1/−1) is where those two charges cross, but the charge 0 may be stable between them, since the search for a trapped electron found only one that has at most a quarter of its orbital on any one atom, and whose depth this method can't give. Such a carrier can still be a small polaron that one atom shares with its neighbours. By r²SCAN or r²SCAN+rVV10, with the self-interaction taken out, most that we examined had over two thirds of their orbital on seven atoms. The charge of −1 may not be stable at all, since the state at a charge of 0 may lie lower.", "At a charge of +1, it has 5 Te at 3.03 to 3.54 Å, 2 Be at 3.28 to 3.44 Å and 1 Hg at 3.39 Å, where Hg had 4 Te at 2.82 Å (of which 1 Te is now 3.74 Å away), and lies 1.4 Å off the site. At a charge of −1, it has 1 Hg at 2.94 Å, 6 Te at 3.05 to 3.50 Å and 2 Be at 3.29 to 3.34 Å, where Hg had 4 Te at 2.82 Å (of which 1 Te is now 4.73 Å away), and lies 2.2 Å off the site, and one Hg atom has moved 0.7 Å off its site.", "These energies put the crystal 13 meV per atom above its competing phases of other formulas, which is within the functional's error, so it is taken as level with them, which narrows the chemical potentials' range or fixes them.", "These further numbers aren't settled. A state at a charge of 0 isn't counted, since a carrier might trap itself more deeply. If it is counted, then by r²SCAN+rVV10's own states, at +1, 0 and −1, the metastable (+1/0) lies 0.57 eV below the conduction-band bottom. At a charge of 0 the search for a trapped electron found one that is bound by 0.63 eV, but only 24% of it lies on its leading atom. The distortion that traps the electron costs 0.46 eV, so that its light would peak at 0.82 eV.", "At a charge of −1 it has moved so far that it is really an interstitial beside a vacancy. This La has its usual valence at a charge of +1, so at −1 the last electrons may be trapped on the host's atoms beside it. Only the nearest neighbours are listed, so longer bonds may be left out."]}, "run_times": {"this_property": ["Our DFT code, r²SCAN single point, 2 runs (8 atoms): 9 s (75 k-points) and 15 s (200 k-points) on 4 vCPUs (AMD EPYC).", "Our DFT code, r²SCAN single point with band energies, 3 runs (8 atoms): from 8 s (5×5×5 k-mesh, bands at 4 k-points) to 14 s (75 k-points, bands at 19 k-points) on 4 vCPUs (AMD EPYC), summing to 36 s.", "Our DFT code, HSE06 single point with band energies (8 atoms, 75 k-points, bands at 3 k-points): 49 s on 16 vCPUs (AMD EPYC).", "Our DFT code, r²SCAN DFPT Γ-point phonons, permittivity and Born charges with their ground state (8 atoms, 5×5×5 k-mesh, 7×7×7 k-mesh for the density and further k-points of its own for the field's response): 84 s on 16 vCPUs (AMD EPYC).", "pydefect, finite-size charge corrections, 17 runs: 2 to 3 s each on 4 vCPUs, summing to 36 s.", "Its runs, timed or not, include those on the perfect crystal, and any on an element, but not those behind its hull of competing phases."]}}